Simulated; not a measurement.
{"property": "capture of carriers at a defect's level", "host": "wurtzite GaN", "formula": "GaN", "space_group": "P6_3mc", "defect": "W on a site of Ga", "symbol": "W_Ga", "level": "(+2/+1)", "series": ["Capture at the levels of W_Ga in wurtzite GaN", "Capture at the (+2/+1) level of W_Ga in wurtzite GaN, alone and with a neighbouring defect", "Capture at the (+2/+1) level of defects on a site of Ga in wurtzite GaN", "Capture at the (+2/+1) level of W on a cation's site, in several hosts"], "method": "Every value is calculated by DFT, and not measured, in our plane-wave PAW DFT code. Each is under its method's name: the screened hybrid HSE06; DD-r²SCAN, which is r²SCAN with a share of 1/ε∞ = 0.184 of unscreened exact exchange; the middle-range hybrid HISS; or plain r²SCAN, whose gap is too narrow. The cell has 156 sites, on r²SCAN's lattice, with one mean-value k-point and smooth cutoffs centred on 480 eV (HSE06 and HISS) and 510 eV (DD-r²SCAN and r²SCAN). Each charge's start came from a search of many sites, shapes and spins in r²SCAN and HSE06. HSE06 relaxed those starts. To find two states that a downhill path joins, one charge's structure is then given the other charge and relaxed. Each method relaxed both states at those spins, and followed each along the line through the minima, with closed shells kept unpolarised. Lower electronic states were searched for at both minima's structures, and not at the other points. The points take a looser SCF tolerance than the default, which moved a test's energy by under 0.2 meV. Where the carrier leaves its orbital on the defect, the difference of the two curves is extended as a straight line. Levels have Kumagai and Oba's correction (Phys. Rev. B 89, 195205), and count from that method's own band edges. The ions beyond the cell are added, as a second vibration that a point charge displaces, to the relaxation energies, Huang–Rhys factors, light, barriers and cross-sections. Cross-sections follow Alkauskas, Yan and Van de Walle (Phys. Rev. B 90, 075202), on each method's anharmonic curves. All take HSE06's electron–phonon coupling with the bands within 26 meV of the edge, uncorrected for the cell's charge, and a point charge's Sommerfeld factor at HSE06's harmonic mean mass. That analysis is by our own code. There is no spin–orbit coupling, dispersion term, vibrational entropy or narrowing of the gap by vibrations.", "lab_check": {"result": "This kind missed most of the marks that were set before it was compared with measurements. Only its levels passed. The figures are HSE06's, mostly for Si, Ge and GaN, and no gate oxide or silicon nitride was checked.", "levels": "Passed in HSE06 and DD-r²SCAN, and missed in the other two. 55 of 57 were found, and missed by 0.13 eV on average (10% of the gap), and by up to 0.67. DD-r²SCAN's missed by 0.13, HISS's by 0.18 and r²SCAN's by 0.28. Differences within a host missed by 0.14 eV, which is 90% of their mean size, though those over 0.2 eV had the right sign in 93% of pairs. The only three in oxides (Ga₂O₃ and ZnO) were all about 0.4 eV too shallow (34 to 71% of their depth). HSE06's gaps of GaN and AlN are 8% too narrow, and the other hybrids' 5 to 16% too wide. Oxides' gaps may be further off.", "relaxation_energies": "Missed. 20 were too large by 0.17 eV on average (53% of the measured mean), as an offset and not a factor, and the other hybrids' were larger still. In GaN about 0.07 eV of that comes from how the measured ones are defined. Changes within a host were good to 28%, and those over 0.1 eV had the right sign in 96% of pairs. Ten phonon energies were 37% too low, largely as they leave out the ions beyond the cell.", "light": "Missed. All 16 energies were too low, by 0.45 eV on average (17%; DD-r²SCAN's missed by 12% and HISS's by 11%) and by up to 1.3 in ZnO, though changes over 0.2 eV within a host all had the right sign. Ten widths in GaN were within 11% on average, but their order was unreliable.", "cross_sections": "Missed badly. 30 of 44 got a value. The 16 that release under three times their relaxation energy were off by a median factor of 10, and by up to 10⁵. The other 14 were off by a median factor of about 6,000, and by up to 10¹⁰ or more, nearly all too low, as were all 7 at attractive centres.", "barriers": "Missed. The cross-sections' own had a value for only 11, which missed by 0.02 eV on average, or as much as their size. Of the 16 classical barriers on the curves, 8 were under 0.1 eV, and the rest were 0.12 to 2.3 eV. So a high barrier or a small cross-section here doesn't show that the real capture is slow."}, "known_error": "A random sample, of 69 levels of 25 defects, was repeated in HSE06 in a cell about twice as large, at one k-point. In gaps over 2 eV the levels moved by 0.3% of the gap on average, the relaxation energies by 1.5% of their mean and the barriers by 5% of theirs. In narrower gaps those were 1.3%, 7% and 27%, the last mostly in a few cases. Cross-sections typically moved under twofold, but at worst by over 10⁵ (in Ge). By the later, fuller set of those repeats, about one in nine distances between the minima, and one in seven Huang–Rhys factors, moved by 10% or more. Searching 26 crossings in all coordinates changed their barriers by about 20% of their mean, and lowered 5 by over 0.1 eV. In a small cell, VASP's HSE06 repeated 172 sums of the two relaxation energies to 0.3% of their mean in the wider gaps, and to 0.5% in the narrower. In one more it ended in another electronic state, and was 55% higher. A barrier that rests on an extended curve is rough. Searching 47 defects again, with three times the random moves, found a state that was over 0.1 eV lower at 5 of their 154 stable charges (3%), all in oxides.", "definitions": "Q is the mass-weighted distance along the straight line from the higher charge's minimum (x = 0) to the lower's (x = 1). A charge's relaxation energy is its energy at the other's structure above its own minimum. Its phonon energy is from the cell's curvature along Q about that minimum, and its Huang–Rhys factor counts the phonons in its relaxation. A barrier on the curves is the least classical energy at which the two states meet, with the carrier at its band's edge. Tunnelling or a crossing off the line can make a real activation energy far lower, and a repulsive centre's field adds to it. Marcus's is (released − λ)²/4λ, for the mean relaxation energy λ, where the two are within twofold. A capture is inverted if it releases more than the final charge's relaxation energy. Light's energies are vertical ones, between the level and that band's edge. They're given where they lie in the gap and both charges keep the carrier on the defect, and don't show that it glows. A width is at half height, for a Gaussian. It takes one vibration along the line for all those in the cell, and so is narrower than they would give wherever soft and stiff ones both take part. A cross-section is for direct capture by many phonons alone, into one final structure, and is the coefficient over √(3kT/m), with the density-of-states mass. It leaves out capture through excited or hydrogen-like states, other vibrations, Auger capture and light, so a real one can be far larger. The carrier is taken to be in its band, though many oxides trap holes by themselves. A host's atom between the sites, with an empty site beside it, has sometimes just swung aside by about 1 Å, with its bonds whole. A small v is a vacancy.", "band_gap_eV": {"HSE06": 3.21, "DD-r²SCAN": 3.69, "HISS": 4.06, "r²SCAN": 2.36}, "level_above_valence_band_eV": {"HSE06": 1.91, "DD-r²SCAN": 2.03, "HISS": 2.13, "r²SCAN": 1.42}, "distance_between_the_minima_u½Å": {"HSE06": 1.31, "DD-r²SCAN": 1.25, "HISS": 1.34, "r²SCAN": 1.22}, "longest_move_of_an_atom_Å": {"HSE06": 0.09, "DD-r²SCAN": 0.09, "HISS": 0.09, "r²SCAN": 0.08}, "part_of_each_relaxation_energy_from_ions_beyond_the_cell_eV": 0.14, "states": [{"charge": 2, "net_spin_μB": 1, "structure_in_HSE06": "One W lies on a 4-fold site of Ga, with 4 N at 1.91 to 1.94 Å.", "relaxation_energy_eV": {"HSE06": 0.64, "DD-r²SCAN": 0.66, "HISS": 0.72, "r²SCAN": 0.58}, "phonon_energy_meV": {"HSE06": 50, "DD-r²SCAN": 54, "HISS": 53, "r²SCAN": 51}, "Huang_Rhys_factor": {"HSE06": 11.0, "DD-r²SCAN": 11.0, "HISS": 12.0, "r²SCAN": 10.0}}, {"charge": 1, "net_spin_μB": 2, "structure_in_HSE06": "One W lies on a 4-fold site of Ga, with 4 N at 1.98 to 2.03 Å.", "relaxation_energy_eV": {"HSE06": 0.62, "DD-r²SCAN": 0.65, "HISS": 0.71, "r²SCAN": 0.57}, "phonon_energy_meV": {"HSE06": 48, "DD-r²SCAN": 52, "HISS": 51, "r²SCAN": 49}, "Huang_Rhys_factor": {"HSE06": 11.0, "DD-r²SCAN": 11.0, "HISS": 13.0, "r²SCAN": 10.0}}], "electron_capture": {"reaction": "W_Ga(+2) + e⁻ → W_Ga(+1)", "centre": "attractive", "energy_released_eV": {"HSE06": 1.3, "DD-r²SCAN": 1.66, "HISS": 1.92, "r²SCAN": 0.95}, "barrier_on_the_curves_eV": {"r²SCAN": 0.07}, "Marcus's_barrier_eV": {"HSE06": 0.18, "DD-r²SCAN": 0.39, "HISS": 0.51, "r²SCAN": 0.06}, "emitted_light_eV": {"HSE06": 0.68, "DD-r²SCAN": 1.01, "HISS": 1.21, "r²SCAN": 0.37}, "its_width_at_0_K_eV": {"HSE06": 0.44, "DD-r²SCAN": 0.46, "HISS": 0.48}, "absorbed_light_that_frees_the_carrier_eV": {"HSE06": 1.94, "DD-r²SCAN": 2.32, "HISS": 2.64, "r²SCAN": 1.53}, "doubts_on_the_cross_section": "An attractive centre often captures much faster through its hydrogen-like states.", "direct_multiphonon_cross_section_at_300_K_cm²": {"HSE06": 1.3e-16, "DD-r²SCAN": 4.2e-18, "HISS": 4.5e-19, "r²SCAN": 9.1e-16}, "its_range_among_the_hybrids_in_decades": 2.5, "in_HSE06": {"coupling_eV_per_u½Å": 0.043, "coupling_taken_at": "W_Ga(+2)", "Sommerfeld_factor_at_300_K": 15.0, "coefficient_at_300_K_cm³_per_s": 3.4e-09, "cross_section_cm²": {"150 K": 1.4e-16, "450 K": 1.8e-16}, "its_activation_energy_near_300_K_eV": 0.01}}, "hole_capture": {"reaction": "W_Ga(+1) + h⁺ → W_Ga(+2)", "centre": "repulsive", "energy_released_eV": {"HSE06": 1.91, "DD-r²SCAN": 2.03, "HISS": 2.13, "r²SCAN": 1.42}, "barrier_rests_on_an_extended_curve_in": "HSE06, DD-r²SCAN, HISS and r²SCAN", "Marcus's_barrier_eV": {"HSE06": 0.65, "DD-r²SCAN": 0.73, "HISS": 0.71, "r²SCAN": 0.31}, "emitted_light_eV": {"HSE06": 1.27, "DD-r²SCAN": 1.37, "HISS": 1.42, "r²SCAN": 0.84}, "its_width_at_0_K_eV": {"HSE06": 0.45, "DD-r²SCAN": 0.47, "HISS": 0.48, "r²SCAN": 0.44}, "absorbed_light_that_frees_the_carrier_eV": {"HSE06": 2.54, "DD-r²SCAN": 2.68, "HISS": 2.84, "r²SCAN": 1.99}, "doubts_on_the_cross_section": "The coupling along the line is very weak, as it is where symmetry forbids it, so other vibrations, or a band just past the edge, may carry the capture.", "direct_multiphonon_cross_section_at_300_K_cm²": {"HSE06": "under 1e-24", "DD-r²SCAN": "under 1e-24", "HISS": "under 1e-24", "r²SCAN": 1.7e-22}, "in_HSE06": {"coupling_eV_per_u½Å": 0.0013, "coupling_taken_at": "W_Ga(+2)", "Sommerfeld_factor_at_300_K": 0.0056}}, "agreement_between_methods": {"the_level_lies": {"in the gap's upper half": "HSE06, DD-r²SCAN, HISS and r²SCAN"}, "the_lower_barrier_on_the_curves_is": {"the electron's": "HSE06, DD-r²SCAN, HISS and r²SCAN"}, "the_electron's_capture_is": {"inverted": "HSE06, DD-r²SCAN, HISS and r²SCAN"}, "the_hole's_capture_is": {"inverted": "HSE06, DD-r²SCAN, HISS and r²SCAN"}, "range_of_λ_among_the_hybrids_as_percent_of_its_mean": 12}, "atoms_in_HSE06": {"orbital_that_takes_the_carrier": "By Löwdin's projections at x = 0.5 and one k-point, which can make like atoms differ, it has 65% on W1 (mostly d), and 1% on the half of the atoms that is furthest from the defect.", "bonds_and_near_distances_that_change_most_Å_from_+2_to_+1": ["N4–W1 1.942 → 2.031", "Ga1–N1 2.067 → 1.987", "N2–Ga2 2.046 → 1.976", "N1–W1 1.908 → 1.977", "Ga3–N3 2.041 → 1.976", "N2–W1 1.918 → 1.977"], "columns": "atom | place at x = 0, in Å from the defect's middle | move to x = 1, in Å | moments at x = 0 and 1, in μB | Bader charges likewise", "nearest_atoms": ["W1 | 0.00 0.00 0.00 | 0.01 -0.02 -0.04 | 0.69 1.44 | 2.32 2.02", "N1 | 0.03 1.83 -0.54 | -0.02 0.05 -0.05 | 0.02 0.05 | -1.60 -1.64", "N2 | -1.55 -0.97 -0.58 | -0.08 0.00 -0.01 | 0.03 0.06 | -1.60 -1.64", "N3 | 1.57 -0.94 -0.60 | 0.09 -0.02 0.01 | 0.04 0.06 | -1.60 -1.64", "N4 | 0.01 -0.01 1.94 | 0.01 -0.01 0.05 | 0.04 0.07 | -1.60 -1.64", "Ga1 | 0.01 1.85 -2.61 | 0.00 0.01 0.03 | 0.00 0.02 | 1.69 1.69", "Ga2 | -3.23 0.00 0.07 | 0.01 -0.01 0.00 | 0.00 0.02 | 1.69 1.69", "Ga3 | 3.25 0.00 0.07 | 0.00 -0.01 0.00 | 0.01 0.02 | 1.69 1.68"]}, "curves_in_HSE06": {"columns": "x | Q in u½Å | the cell's energy in eV above its own minimum, of W_Ga(+2) | of W_Ga(+1). Brackets mark a point that the curve leaves out, as one charge's electrons are changing their state there or before it, and a dash one that wasn't obtained.", "points": ["-2.16 | -2.82 | 2.608 | –", "-1.60 | -2.10 | 1.408 | –", "-1.06 | -1.39 | 0.608 | (2.024)", "-0.52 | -0.69 | 0.145 | 1.116", "0.00 | 0.00 | 0.000 | 0.479", "0.25 | 0.33 | 0.032 | 0.269", "0.50 | 0.65 | 0.127 | 0.120", "0.75 | 0.98 | 0.282 | 0.030", "1.00 | 1.31 | 0.496 | 0.000", "1.54 | 2.02 | (1.084) | 0.139", "2.12 | 2.78 | – | 0.599", "2.72 | 3.56 | – | 1.399", "3.35 | 4.38 | – | 2.599"]}, "host_crystal": {"primitive_cell_Å": ["3.1839 0.0000 0.0000", "-1.5920 2.7574 0.0000", "0.0000 0.0000 5.1846"], "supercell_matrix": [[3, -1, 1], [-2, -3, 2], [1, -2, -2]], "nearest_image_Å": 12.6, "means_over_directions_in_r²SCAN": {"optical_permittivity": 5.43, "static_permittivity": 9.95, "mean_longitudinal_optical_phonon_meV": 91}, "masses_of_one_band_and_valley_in_HSE06": {"electron": {"density_of_states": 0.2, "harmonic_mean": 0.2}, "hole": {"density_of_states": 1.4, "harmonic_mean": 0.51}}}, "run_times": ["HSE06 relaxation and search for lower electronic states in our DFT code, 3 runs (156 atoms): 27 to 53 s each on one H200.", "HSE06 in our DFT code: both charges' relaxations, the points of both curves, and the searches for lower electronic states (156 atoms): 255 s on one H200.", "HSE06 relaxation of the perfect supercell, and band edges in the primitive cell, in our DFT code (156 atoms): 19 s on one H200.", "HSE06 electron–phonon couplings with the band edges in our DFT code (156 atoms): 104 s on one H200.", "DD-r²SCAN in our DFT code: both charges' relaxations, the points of both curves, and the searches for lower electronic states (156 atoms): 272 s on one H200.", "DD-r²SCAN relaxation of the perfect supercell, and band edges in the primitive cell, in our DFT code (156 atoms): 17 s on one H200.", "HISS in our DFT code: both charges' relaxations, the points of both curves, and the searches for lower electronic states (156 atoms): 379 s on one H200.", "HISS relaxation of the perfect supercell, and band edges in the primitive cell, in our DFT code (156 atoms): 28 s on one H200.", "r²SCAN in our DFT code: both charges' relaxations, the points of both curves, and the searches for lower electronic states (156 atoms): 934 s on 32 vCPUs (AMD EPYC).", "r²SCAN relaxation of the perfect supercell, and band edges in the primitive cell, in our DFT code (156 atoms): 12 s on one H200."]}